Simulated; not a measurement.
{"material": "amorphous Ti₀.₈Sc₀.₂O₁.₉ on GaN", "family": "amorphous insulators on GaN and silicon carbide", "design": {"channel": "GaN", "host": "Ti", "guest": "Sc", "share": 0.2, "nitrogen": 0}, "what": "one periodic stack of amorphous Ti₀.₈Sc₀.₂O₁.₉ and GaN(0001), with two interfaces", "formula": "Ga120Sc8Ti32H18N120O85", "method": "Quenched from the melt with the learned potential PET-MAD, and partly relaxed in r²SCAN with the channel's inner planes held. The barriers use this stack's line-up, HSE06 edges for the channel, and dielectric-dependent PBE0 edges for the vibrating glass. The channel is two mirrored halves, whose backs are capped with hydrogen and face each other across a gap.", "check_against_measurements": {"summary": "Barriers for holes were compared with 18 photoemission values from three groups, mostly of simple oxides on GaN. A change of insulator within one group's values was 0.63 eV off, against 1.03 eV for predicting no change, but among the metal oxides alone it was hardly better than predicting no change. Barriers for electrons failed the same check (1.6 eV off, no better than no change), and oxynitrides, the interface's own dipole and the other properties are unchecked.", "properties": {"barrier for holes": {"bar": "missed, with an error in a change of 0.63 eV, where 0.5 was allowed and predicting no change gives 1.03", "least_change_taken_as_resolved": "0.65 eV"}}, "failed": {"barrier for electrons": "an error in a change of 1.63 eV, against a bar of 0.50 and 1.60 for predicting no change"}}, "known_limit": "Against 12 measured cases on GaN and SiC, ten of this method's conduction edges were within about 0.8 eV, as often high as low. MgO's was about 3 eV too low, and that of an oxide of Al and Ti 1.5 eV too high. So a change in the barrier for electrons between insulators was no better than predicting none.", "caveats": ["By our own rule, a cell is partly crystallised if its cations' strongest Bragg peak is over half a perfect crystal's. Glassy ones have 0.15 to 0.4 of it, and some lie between.", "The hybrid's gaps of these glasses can miss those of real films by about 2 eV either way. Silica's is 9.9 eV against a measured 8.9 (Afanas'ev and Stesmans, 2000), and MgO's barriers on GaN are 2.3 eV for holes and 0.1 for electrons, against a measured 1.2 and 2.8 (Supardan and colleagues, 2019)."], "against_photoemission": "This very pair wasn't compared. In the check's TiO₂ on GaN, the insulator's conduction edge over the channel's valence edge is 0.53 eV above one group's measured value, and the barrier for holes is 0.34 eV above one group's measured value. This design may miss by another amount.", "quench_ps": 13.8, "partly_crystallised": false, "strongest_bragg_peak_of_the_cations": 0.303, "barriers_ev": {"electrons": 0.749, "holes": 0.868}, "r2scan_gap_at_one_k_point_ev": 2.411, "largest_force_left_ev_angstrom": 0.038, "structure_from_learned_potential": {"lattice_angstrom": [[9.567, 5.524, 0.0], [-9.567, 5.524, 0.0], [0.0, 0.0, 46.443]], "sites_fractional": [["Ga", 0.0003, 0.4993, 0.604], ["Ga", 0.1682, 0.8357, 0.6055], ["Ga", 0.0019, 0.0002, 0.6041], ["Ga", 0.1638, 0.33, 0.6024], ["Ga", 0.3384, 0.6689, 0.6053], ["Ga", 0.3318, 0.1687, 0.6041], ["Ga", 0.5002, 0.5004, 0.6042], ["Ga", 0.6708, 0.8333, 0.6034], ["Ga", 0.5015, 0.0002, 0.6051], ["Ga", 0.6641, 0.332, 0.6049], ["Ga", 0.8322, 0.6649, 0.6015], ["Ga", 0.8299, 0.1662, 0.6028], ["N", 0.1695, 0.6683, 0.592], ["N", 0.3346, 0.0017, 0.5915], ["N", 0.1645, 0.1645, 0.5892], ["N", 0.331, 0.4987, 0.5908], ["N", 0.5038, 0.8353, 0.5904], ["N", 0.4989, 0.3339, 0.5906], ["N", 0.6657, 0.6654, 0.589], ["N", 0.8355, 0.001, 0.5904], ["N", 0.6638, 0.167, 0.5901], ["N", 0.8329, 0.4971, 0.5906], ["N", 0.0026, 0.8339, 0.5901], ["N", 0.9986, 0.3337, 0.5895], ["Ga", 0.1674, 0.6672, 0.549], ["Ga", 0.3337, 0.0003, 0.5489], ["Ga", 0.1663, 0.1661, 0.5478], ["Ga", 0.3333, 0.5002, 0.5485], ["Ga", 0.5006, 0.8338, 0.5485], ["Ga", 0.4999, 0.3335, 0.5485], ["Ga", 0.6661, 0.6664, 0.5476], ["Ga", 0.8338, 0.0, 0.5482], ["Ga", 0.6658, 0.1666, 0.5483], ["Ga", 0.833, 0.4988, 0.5483], ["Ga", 0.0011, 0.834, 0.5482], ["Ga", 0.9998, 0.3335, 0.5479], ["N", 0.0, 0.5, 0.5344], ["N", 0.1667, 0.8333, 0.5344], ["N", 0.0, 0.0, 0.5344], ["N", 0.1667, 0.3333, 0.5344], ["N", 0.3333, 0.6667, 0.5344], ["N", 0.3333, 0.1667, 0.5344], ["N", 0.5, 0.5, 0.5344], ["N", 0.6667, 0.8333, 0.5344], ["N", 0.5, 0.0, 0.5344], ["N", 0.6667, 0.3333, 0.5344], ["N", 0.8333, 0.6667, 0.5344], ["N", 0.8333, 0.1667, 0.5344], ["Ga", 0.0, 0.5, 0.4923], ["Ga", 0.1667, 0.8333, 0.4923], ["Ga", 0.0, 0.0, 0.4923], ["Ga", 0.1667, 0.3333, 0.4923], ["Ga", 0.3333, 0.6667, 0.4923], ["Ga", 0.3333, 0.1667, 0.4923], ["Ga", 0.5, 0.5, 0.4923], ["Ga", 0.6667, 0.8333, 0.4923], ["Ga", 0.5, 0.0, 0.4923], ["Ga", 0.6667, 0.3333, 0.4923], ["Ga", 0.8333, 0.6667, 0.4923], ["Ga", 0.8333, 0.1667, 0.4923], ["N", 0.1667, 0.6667, 0.4785], ["N", 0.3333, 1.0, 0.4785], ["N", 0.1667, 0.1667, 0.4785], ["N", 0.3333, 0.5, 0.4785], ["N", 0.5, 0.8333, 0.4785], ["N", 0.5, 0.3333, 0.4785], ["N", 0.6667, 0.6667, 0.4785], ["N", 0.8333, 1.0, 0.4785], ["N", 0.6667, 0.1667, 0.4785], ["N", 0.8333, 0.5, 0.4785], ["N", 0.0, 0.8333, 0.4785], ["N", 1.0, 0.3333, 0.4785], ["Ga", 0.1667, 0.6667, 0.4364], ["Ga", 0.3333, 1.0, 0.4364], ["Ga", 0.1667, 0.1667, 0.4364], ["Ga", 0.3333, 0.5, 0.4364], ["Ga", 0.5, 0.8333, 0.4364], ["Ga", 0.5, 0.3333, 0.4364], ["Ga", 0.6667, 0.6667, 0.4364], ["Ga", 0.8333, 1.0, 0.4364], ["Ga", 0.6667, 0.1667, 0.4364], ["Ga", 0.8333, 0.5, 0.4364], ["Ga", 0.0, 0.8333, 0.4364], ["Ga", 1.0, 0.3333, 0.4364], ["N", 0.0, 0.5, 0.4226], ["N", 0.1667, 0.8333, 0.4226], ["N", 0.0, 0.0, 0.4226], ["N", 0.1667, 0.3333, 0.4226], ["N", 0.3333, 0.6667, 0.4226], ["N", 0.3333, 0.1667, 0.4226], ["N", 0.5, 0.5, 0.4226], ["N", 0.6667, 0.8333, 0.4226], ["N", 0.5, 0.0, 0.4226], ["N", 0.6667, 0.3333, 0.4226], ["N", 0.8333, 0.6667, 0.4226], ["N", 0.8333, 0.1667, 0.4226], ["Ga", 0.0, 0.5, 0.3804], ["Ga", 0.1667, 0.8333, 0.3804], ["Ga", 0.0, 0.0, 0.3804], ["Ga", 0.1667, 0.3333, 0.3804], ["Ga", 0.3333, 0.6667, 0.3804], ["Ga", 0.3333, 0.1667, 0.3804], ["Ga", 0.5, 0.5, 0.3804], ["Ga", 0.6667, 0.8333, 0.3804], ["Ga", 0.5, 0.0, 0.3804], ["Ga", 0.6667, 0.3333, 0.3804], ["Ga", 0.8333, 0.6667, 0.3804], ["Ga", 0.8333, 0.1667, 0.3804], ["N", 0.1667, 0.6667, 0.3667], ["N", 0.3333, 1.0, 0.3667], ["N", 0.1667, 0.1667, 0.3667], ["N", 0.3333, 0.5, 0.3667], ["N", 0.5, 0.8333, 0.3667], ["N", 0.5, 0.3333, 0.3667], ["N", 0.6667, 0.6667, 0.3667], ["N", 0.8333, 1.0, 0.3667], ["N", 0.6667, 0.1667, 0.3667], ["N", 0.8333, 0.5, 0.3667], ["N", 0.0, 0.8333, 0.3667], ["N", 1.0, 0.3333, 0.3667], ["H", 0.3333, 1.0, 0.3447], ["H", 0.1667, 0.1667, 0.3447], ["H", 0.3333, 0.5, 0.3447], ["H", 0.5, 0.8333, 0.3447], ["H", 0.6667, 0.6667, 0.3447], ["H", 0.6667, 0.1667, 0.3447], ["H", 0.8333, 0.5, 0.3447], ["H", 0.0, 0.8333, 0.3447], ["H", 1.0, 0.3333, 0.3447], ["Ga", 0.0008, 0.5002, 0.999], ["Ga", 0.162, 0.8291, 0.0008], ["Ga", 0.9955, 0.9955, 0.9997], ["Ga", 0.1708, 0.3328, 0.9983], ["Ga", 0.3344, 0.6657, 0.9998], ["Ga", 0.3289, 0.1605, 0.0002], ["Ga", 0.4975, 0.4962, 0.9994], ["Ga", 0.6675, 0.8317, 0.0032], ["Ga", 0.5005, 0.002, 0.9991], ["Ga", 0.6652, 0.3323, 0.9999], ["Ga", 0.8283, 0.6624, 0.0006], ["Ga", 0.8325, 0.1616, 0.0007], ["N", 0.1671, 0.6653, 0.0136], ["N", 0.3303, 0.9956, 0.0136], ["N", 0.1628, 0.1632, 0.0132], ["N", 0.3335, 0.4987, 0.0139], ["N", 0.4993, 0.8353, 0.0135], ["N", 0.4948, 0.3285, 0.0136], ["N", 0.6627, 0.6601, 0.0146], ["N", 0.8345, 0.9981, 0.0157], ["N", 0.6681, 0.167, 0.0136], ["N", 0.8337, 0.4973, 0.0137], ["N", 0.9949, 0.8295, 0.0142], ["N", 0.002, 0.3328, 0.0117], ["Ga", 0.1669, 0.6664, 0.0557], ["Ga", 0.3332, 0.9996, 0.0557], ["Ga", 0.166, 0.1665, 0.0555], ["Ga", 0.3336, 0.4997, 0.0556], ["Ga", 0.4994, 0.8339, 0.0558], ["Ga", 0.4993, 0.333, 0.0557], ["Ga", 0.6661, 0.665, 0.0563], ["Ga", 0.8343, 0.0001, 0.0567], ["Ga", 0.6669, 0.1667, 0.0557], ["Ga", 0.8336, 0.4995, 0.0557], ["Ga", 0.9991, 0.8331, 0.056], ["Ga", 0.0009, 0.3336, 0.055], ["N", 0.0, 0.5, 0.0697], ["N", 0.1667, 0.8333, 0.0697], ["N", 0.0, 0.0, 0.0697], ["N", 0.1667, 0.3333, 0.0697], ["N", 0.3333, 0.6667, 0.0697], ["N", 0.3333, 0.1667, 0.0697], ["N", 0.5, 0.5, 0.0697], ["N", 0.6667, 0.8333, 0.0697], ["N", 0.5, 0.0, 0.0697], ["N", 0.6667, 0.3333, 0.0697], ["N", 0.8333, 0.6667, 0.0697], ["N", 0.8333, 0.1667, 0.0697], ["Ga", 0.0, 0.5, 0.1118], ["Ga", 0.1667, 0.8333, 0.1118], ["Ga", 0.0, 0.0, 0.1118], ["Ga", 0.1667, 0.3333, 0.1118], ["Ga", 0.3333, 0.6667, 0.1118], ["Ga", 0.3333, 0.1667, 0.1118], ["Ga", 0.5, 0.5, 0.1118], ["Ga", 0.6667, 0.8333, 0.1118], ["Ga", 0.5, 0.0, 0.1118], ["Ga", 0.6667, 0.3333, 0.1118], ["Ga", 0.8333, 0.6667, 0.1118], ["Ga", 0.8333, 0.1667, 0.1118], ["N", 0.1667, 0.6667, 0.1256], ["N", 0.3333, 1.0, 0.1256], ["N", 0.1667, 0.1667, 0.1256], ["N", 0.3333, 0.5, 0.1256], ["N", 0.5, 0.8333, 0.1256], ["N", 0.5, 0.3333, 0.1256], ["N", 0.6667, 0.6667, 0.1256], ["N", 0.8333, 1.0, 0.1256], ["N", 0.6667, 0.1667, 0.1256], ["N", 0.8333, 0.5, 0.1256], ["N", 0.0, 0.8333, 0.1256], ["N", 1.0, 0.3333, 0.1256], ["Ga", 0.1667, 0.6667, 0.1678], ["Ga", 0.3333, 1.0, 0.1678], ["Ga", 0.1667, 0.1667, 0.1678], ["Ga", 0.3333, 0.5, 0.1678], ["Ga", 0.5, 0.8333, 0.1678], ["Ga", 0.5, 0.3333, 0.1678], ["Ga", 0.6667, 0.6667, 0.1678], ["Ga", 0.8333, 1.0, 0.1678], ["Ga", 0.6667, 0.1667, 0.1678], ["Ga", 0.8333, 0.5, 0.1678], ["Ga", 0.0, 0.8333, 0.1678], ["Ga", 1.0, 0.3333, 0.1678], ["N", 0.0, 0.5, 0.1815], ["N", 0.1667, 0.8333, 0.1815], ["N", 0.0, 0.0, 0.1815], ["N", 0.1667, 0.3333, 0.1815], ["N", 0.3333, 0.6667, 0.1815], ["N", 0.3333, 0.1667, 0.1815], ["N", 0.5, 0.5, 0.1815], ["N", 0.6667, 0.8333, 0.1815], ["N", 0.5, 0.0, 0.1815], ["N", 0.6667, 0.3333, 0.1815], ["N", 0.8333, 0.6667, 0.1815], ["N", 0.8333, 0.1667, 0.1815], ["Ga", 0.0, 0.5, 0.2237], ["Ga", 0.1667, 0.8333, 0.2237], ["Ga", 0.0, 0.0, 0.2237], ["Ga", 0.1667, 0.3333, 0.2237], ["Ga", 0.3333, 0.6667, 0.2237], ["Ga", 0.3333, 0.1667, 0.2237], ["Ga", 0.5, 0.5, 0.2237], ["Ga", 0.6667, 0.8333, 0.2237], ["Ga", 0.5, 0.0, 0.2237], ["Ga", 0.6667, 0.3333, 0.2237], ["Ga", 0.8333, 0.6667, 0.2237], ["Ga", 0.8333, 0.1667, 0.2237], ["N", 0.1667, 0.6667, 0.2375], ["N", 0.3333, 1.0, 0.2375], ["N", 0.1667, 0.1667, 0.2375], ["N", 0.3333, 0.5, 0.2375], ["N", 0.5, 0.8333, 0.2375], ["N", 0.5, 0.3333, 0.2375], ["N", 0.6667, 0.6667, 0.2375], ["N", 0.8333, 1.0, 0.2375], ["N", 0.6667, 0.1667, 0.2375], ["N", 0.8333, 0.5, 0.2375], ["N", 0.0, 0.8333, 0.2375], ["N", 1.0, 0.3333, 0.2375], ["H", 0.3333, 1.0, 0.2594], ["H", 0.1667, 0.1667, 0.2594], ["H", 0.3333, 0.5, 0.2594], ["H", 0.5, 0.8333, 0.2594], ["H", 0.6667, 0.6667, 0.2594], ["H", 0.6667, 0.1667, 0.2594], ["H", 0.8333, 0.5, 0.2594], ["H", 0.0, 0.8333, 0.2594], ["H", 1.0, 0.3333, 0.2594], ["O", 0.1216, 0.8233, 0.9615], ["Ti", 0.6732, 0.821, 0.7287], ["O", 0.7957, 0.9484, 0.7547], ["O", 0.426, 0.1592, 0.7545], ["O", 0.503, 0.5012, 0.9585], ["Ti", 0.8211, 0.9816, 0.9415], ["O", 0.2547, 0.9569, 0.9101], ["Ti", 0.5591, 0.1781, 0.935], ["O", 0.7997, 0.2817, 0.8712], ["O", 0.6658, 0.8714, 0.914], ["Ti", 0.1652, 0.1583, 0.6672], ["O", 0.1164, 0.8429, 0.8513], ["O", 0.9833, 0.9796, 0.9588], ["O", 0.3783, 0.964, 0.7007], ["Ti", 0.7988, 0.6162, 0.7159], ["Ti", 0.6426, 0.3347, 0.6817], ["Ti", 0.075, 0.2252, 0.8962], ["O", 0.9152, 0.0836, 0.9069], ["O", 0.9443, 0.9891, 0.8036], ["Ti", 0.3328, 0.079, 0.7222], ["O", 0.2467, 0.8531, 0.7966], ["O", 0.2463, 0.3047, 0.6954], ["O", 0.1816, 0.0307, 0.692], ["Ti", 0.6451, 0.4931, 0.9329], ["O", 0.5357, 0.423, 0.7971], ["O", 0.5818, 0.8677, 0.6959], ["Sc", 0.1999, 0.5505, 0.93], ["Ti", 0.9766, 0.2808, 0.6621], ["Ti", 0.3174, 0.3009, 0.935], ["O", 0.5617, 0.1252, 0.8352], ["Ti", 0.1697, 0.8538, 0.683], ["O", 0.2962, 0.1379, 0.9598], ["O", 0.1909, 0.6943, 0.6927], ["O", 0.8237, 0.1434, 0.8099], ["Sc", 0.407, 0.8033, 0.7819], ["O", 0.5074, 0.53, 0.6431], ["O", 0.2274, 0.1024, 0.8175], ["O", 0.4396, 0.5861, 0.6969], ["O", 0.0351, 0.4113, 0.6947], ["O", 0.1752, 0.8437, 0.6455], ["O", 0.7561, 0.7091, 0.746], ["O", 0.9877, 0.1612, 0.6884], ["O", 0.6964, 0.8207, 0.6434], ["O", 0.9641, 0.6258, 0.7389], ["O", 0.7571, 0.7678, 0.6959], ["O", 0.6307, 0.5016, 0.694], ["Ti", 0.1803, 0.4834, 0.778], ["Ti", 0.1288, 0.8116, 0.8902], ["Sc", 0.5257, 0.6936, 0.9374], ["O", 0.3507, 0.3953, 0.841], ["O", 0.8163, 0.6334, 0.9605], ["O", 0.2202, 0.4688, 0.7394], ["Ti", 0.1396, 0.909, 0.815], ["O", 0.5093, 0.996, 0.6445], ["Sc", 0.3317, 0.6621, 0.7186], ["O", 0.7112, 0.4523, 0.742], ["O", 0.2123, 0.3486, 0.959], ["O", 0.9446, 0.2862, 0.7482], ["O", 0.8351, 0.6751, 0.6408], ["O", 0.9993, 0.9867, 0.6453], ["O", 0.6402, 0.3394, 0.9612], ["O", 0.502, 0.0404, 0.9603], ["Ti", 0.2018, 0.2477, 0.8266], ["Ti", 0.3446, 0.529, 0.8735], ["O", 0.991, 0.7901, 0.788], ["O", 0.2006, 0.5178, 0.8605], ["Ti", 0.5548, 0.3478, 0.7654], ["O", 0.3457, 0.6597, 0.9606], ["O", 0.1665, 0.1402, 0.9161], ["O", 0.6616, 0.1815, 0.6929], ["O", 0.3488, 0.6026, 0.7966], ["Sc", 0.9453, 0.1379, 0.7747], ["O", 0.6428, 0.331, 0.6441], ["Ti", 0.9696, 0.652, 0.9397], ["O", 0.379, 0.649, 0.9059], ["Ti", 0.6603, 0.1422, 0.8023], ["O", 0.997, 0.8132, 0.9141], ["O", 0.5236, 0.0947, 0.8977], ["O", 0.0634, 0.1826, 0.8559], ["Ti", 0.8326, 0.8216, 0.781], ["O", 0.2792, 0.3819, 0.9031], ["O", 0.8212, 0.5075, 0.9153], ["Sc", 0.5015, 0.566, 0.8145], ["O", 0.5082, 0.7509, 0.747], ["O", 0.0023, 0.4794, 0.6442], ["O", 0.8283, 0.1151, 0.9626], ["O", 0.4493, 0.4117, 0.7431], ["O", 0.4935, 0.3184, 0.9201], ["Ti", 0.0116, 0.5508, 0.6803], ["O", 0.2951, 0.1808, 0.6424], ["Ti", 0.856, 0.8162, 0.6613], ["Ti", 0.0862, 0.2827, 0.7215], ["O", 0.1788, 0.9085, 0.7385], ["O", 0.257, 0.7173, 0.7528], ["O", 0.6851, 0.8254, 0.9644], ["O", 0.453, 0.2458, 0.6984], ["O", 0.1054, 0.6531, 0.9089], ["O", 0.9754, 0.7396, 0.6881], ["O", 0.0224, 0.5341, 0.9589], ["O", 0.8253, 0.8515, 0.8619], ["Ti", 0.1468, 0.9803, 0.9382], ["O", 0.8312, 0.4691, 0.6932], ["O", 0.5621, 0.9909, 0.7818], ["O", 0.0443, 0.5242, 0.7829], ["O", 0.823, 0.176, 0.6422], ["O", 0.1345, 0.3106, 0.7964], ["O", 0.0887, 0.1607, 0.7445], ["Ti", 0.5208, 0.6763, 0.6617], ["O", 0.6887, 0.7355, 0.8029], ["O", 0.6746, 0.9678, 0.8602], ["O", 0.7466, 0.2359, 0.9271], ["O", 0.6994, 0.2977, 0.7814], ["O", 0.0357, 0.365, 0.9107], ["O", 0.3865, 0.6904, 0.6439], ["Sc", 0.866, 0.0264, 0.8403], ["Ti", 0.869, 0.3675, 0.9053], ["Ti", 0.5479, 0.0051, 0.6813], ["O", 0.5221, 0.6608, 0.8543], ["Ti", 0.6646, 0.7997, 0.8776], ["O", 0.1234, 0.2905, 0.6416], ["Ti", 0.6346, 0.1119, 0.8689], ["Ti", 0.1117, 0.7575, 0.7606], ["O", 0.6287, 0.6164, 0.9101], ["Ti", 0.4383, 0.4143, 0.7061], ["Sc", 0.8732, 0.4212, 0.7565]]}, "structure_after_r2scan": {"lattice_angstrom": [[9.567, 5.524, 0.0], [-9.567, 5.524, 0.0], [0.0, 0.0, 46.443]], "sites_fractional": [["Ga", 0.0019, 0.5003, 0.6039], ["Ga", 0.1699, 0.8368, 0.6055], ["Ga", 0.0037, 0.0016, 0.6043], ["Ga", 0.1658, 0.3316, 0.6022], ["Ga", 0.3398, 0.6702, 0.605], ["Ga", 0.3335, 0.1701, 0.6043], ["Ga", 0.5015, 0.5013, 0.6041], ["Ga", 0.6724, 0.8346, 0.6035], ["Ga", 0.504, 0.0018, 0.6053], ["Ga", 0.6665, 0.3341, 0.6049], ["Ga", 0.8343, 0.6666, 0.6019], ["Ga", 0.832, 0.1678, 0.6029], ["N", 0.1708, 0.6694, 0.5919], ["N", 0.3367, 0.003, 0.5916], ["N", 0.1662, 0.1657, 0.5893], ["N", 0.333, 0.5003, 0.5906], ["N", 0.5057, 0.8367, 0.5904], ["N", 0.5008, 0.3351, 0.5906], ["N", 0.6675, 0.6665, 0.5892], ["N", 0.8371, 0.0023, 0.5905], ["N", 0.6662, 0.1689, 0.5902], ["N", 0.835, 0.4991, 0.5906], ["N", 0.0044, 0.8356, 0.5902], ["N", 0.0003, 0.3348, 0.5895], ["Ga", 0.1675, 0.6674, 0.549], ["Ga", 0.334, 0.0005, 0.549], ["Ga", 0.1664, 0.1661, 0.5478], ["Ga", 0.3335, 0.5004, 0.5485], ["Ga", 0.501, 0.8342, 0.5485], ["Ga", 0.5001, 0.3336, 0.5486], ["Ga", 0.6664, 0.6666, 0.5478], ["Ga", 0.834, 0.0002, 0.5483], ["Ga", 0.666, 0.1669, 0.5484], ["Ga", 0.8333, 0.4992, 0.5483], ["Ga", 0.0013, 0.8342, 0.5483], ["Ga", 1.0, 0.3336, 0.5479], ["N", 0.0, 0.5, 0.5344], ["N", 0.1667, 0.8333, 0.5344], ["N", 0.0, 0.0, 0.5344], ["N", 0.1667, 0.3333, 0.5344], ["N", 0.3333, 0.6667, 0.5344], ["N", 0.3333, 0.1667, 0.5344], ["N", 0.5, 0.5, 0.5344], ["N", 0.6667, 0.8333, 0.5344], ["N", 0.5, 0.0, 0.5344], ["N", 0.6667, 0.3333, 0.5344], ["N", 0.8333, 0.6667, 0.5344], ["N", 0.8333, 0.1667, 0.5344], ["Ga", 0.0, 0.5, 0.4923], ["Ga", 0.1667, 0.8333, 0.4923], ["Ga", 0.0, 0.0, 0.4923], ["Ga", 0.1667, 0.3333, 0.4923], ["Ga", 0.3333, 0.6667, 0.4923], ["Ga", 0.3333, 0.1667, 0.4923], ["Ga", 0.5, 0.5, 0.4923], ["Ga", 0.6667, 0.8333, 0.4923], ["Ga", 0.5, 0.0, 0.4923], ["Ga", 0.6667, 0.3333, 0.4923], ["Ga", 0.8333, 0.6667, 0.4923], ["Ga", 0.8333, 0.1667, 0.4923], ["N", 0.1667, 0.6667, 0.4785], ["N", 0.3333, 1.0, 0.4785], ["N", 0.1667, 0.1667, 0.4785], ["N", 0.3333, 0.5, 0.4785], ["N", 0.5, 0.8333, 0.4785], ["N", 0.5, 0.3333, 0.4785], ["N", 0.6667, 0.6667, 0.4785], ["N", 0.8333, 1.0, 0.4785], ["N", 0.6667, 0.1667, 0.4785], ["N", 0.8333, 0.5, 0.4785], ["N", 0.0, 0.8333, 0.4785], ["N", 1.0, 0.3333, 0.4785], ["Ga", 0.1667, 0.6667, 0.4364], ["Ga", 0.3333, 1.0, 0.4364], ["Ga", 0.1667, 0.1667, 0.4364], ["Ga", 0.3333, 0.5, 0.4364], ["Ga", 0.5, 0.8333, 0.4364], ["Ga", 0.5, 0.3333, 0.4364], ["Ga", 0.6667, 0.6667, 0.4364], ["Ga", 0.8333, 1.0, 0.4364], ["Ga", 0.6667, 0.1667, 0.4364], ["Ga", 0.8333, 0.5, 0.4364], ["Ga", 0.0, 0.8333, 0.4364], ["Ga", 1.0, 0.3333, 0.4364], ["N", 0.0, 0.5, 0.4226], ["N", 0.1667, 0.8333, 0.4226], ["N", 0.0, 0.0, 0.4226], ["N", 0.1667, 0.3333, 0.4226], ["N", 0.3333, 0.6667, 0.4226], ["N", 0.3333, 0.1667, 0.4226], ["N", 0.5, 0.5, 0.4226], ["N", 0.6667, 0.8333, 0.4226], ["N", 0.5, 0.0, 0.4226], ["N", 0.6667, 0.3333, 0.4226], ["N", 0.8333, 0.6667, 0.4226], ["N", 0.8333, 0.1667, 0.4226], ["Ga", 0.0, 0.5, 0.3804], ["Ga", 0.1667, 0.8333, 0.3804], ["Ga", 0.0, 0.0, 0.3804], ["Ga", 0.1667, 0.3333, 0.3804], ["Ga", 0.3333, 0.6667, 0.3804], ["Ga", 0.3333, 0.1667, 0.3804], ["Ga", 0.5, 0.5, 0.3804], ["Ga", 0.6667, 0.8333, 0.3804], ["Ga", 0.5, 0.0, 0.3804], ["Ga", 0.6667, 0.3333, 0.3804], ["Ga", 0.8333, 0.6667, 0.3804], ["Ga", 0.8333, 0.1667, 0.3804], ["N", 0.1667, 0.6667, 0.3667], ["N", 0.3333, 1.0, 0.3667], ["N", 0.1667, 0.1667, 0.3667], ["N", 0.3333, 0.5, 0.3667], ["N", 0.5, 0.8333, 0.3667], ["N", 0.5, 0.3333, 0.3667], ["N", 0.6667, 0.6667, 0.3667], ["N", 0.8333, 1.0, 0.3667], ["N", 0.6667, 0.1667, 0.3667], ["N", 0.8333, 0.5, 0.3667], ["N", 0.0, 0.8333, 0.3667], ["N", 1.0, 0.3333, 0.3667], ["H", 0.3333, 1.0, 0.3447], ["H", 0.1667, 0.1667, 0.3447], ["H", 0.3333, 0.5, 0.3447], ["H", 0.5, 0.8333, 0.3447], ["H", 0.6667, 0.6667, 0.3447], ["H", 0.6667, 0.1667, 0.3447], ["H", 0.8333, 0.5, 0.3447], ["H", 0.0, 0.8333, 0.3447], ["H", 1.0, 0.3333, 0.3447], ["Ga", 0.0006, 0.5021, 0.999], ["Ga", 0.1617, 0.8309, 0.0006], ["Ga", 0.995, 0.9967, 0.9998], ["Ga", 0.1706, 0.334, 0.9988], ["Ga", 0.3339, 0.6666, 0.9997], ["Ga", 0.3283, 0.1619, 1.0], ["Ga", 0.4971, 0.498, 0.9996], ["Ga", 0.6674, 0.8332, 0.0031], ["Ga", 0.4999, 0.0031, 0.9989], ["Ga", 0.6643, 0.3331, 1.0], ["Ga", 0.8279, 0.6635, 0.0007], ["Ga", 0.8319, 0.1629, 0.0008], ["N", 0.167, 0.6671, 0.0135], ["N", 0.3301, 0.9971, 0.0134], ["N", 0.1625, 0.1639, 0.0134], ["N", 0.3335, 0.5004, 0.0141], ["N", 0.4991, 0.8364, 0.0134], ["N", 0.4943, 0.3299, 0.0135], ["N", 0.6628, 0.6618, 0.0146], ["N", 0.8343, 0.9994, 0.0156], ["N", 0.6673, 0.1679, 0.0137], ["N", 0.8333, 0.4984, 0.0137], ["N", 0.9946, 0.8307, 0.0141], ["N", 0.0017, 0.3345, 0.0118], ["Ga", 0.1669, 0.6668, 0.0556], ["Ga", 0.3331, 0.9997, 0.0556], ["Ga", 0.166, 0.1664, 0.0555], ["Ga", 0.3336, 0.5001, 0.0557], ["Ga", 0.4992, 0.834, 0.0556], ["Ga", 0.499, 0.3331, 0.0556], ["Ga", 0.666, 0.6653, 0.0563], ["Ga", 0.8343, 0.0002, 0.0567], ["Ga", 0.6666, 0.1668, 0.0556], ["Ga", 0.8336, 0.4996, 0.0557], ["Ga", 0.999, 0.8332, 0.0559], ["Ga", 0.0008, 0.3339, 0.055], ["N", 0.0, 0.5, 0.0697], ["N", 0.1667, 0.8333, 0.0697], ["N", 0.0, 0.0, 0.0697], ["N", 0.1667, 0.3333, 0.0697], ["N", 0.3333, 0.6667, 0.0697], ["N", 0.3333, 0.1667, 0.0697], ["N", 0.5, 0.5, 0.0697], ["N", 0.6667, 0.8333, 0.0697], ["N", 0.5, 0.0, 0.0697], ["N", 0.6667, 0.3333, 0.0697], ["N", 0.8333, 0.6667, 0.0697], ["N", 0.8333, 0.1667, 0.0697], ["Ga", 0.0, 0.5, 0.1118], ["Ga", 0.1667, 0.8333, 0.1118], ["Ga", 0.0, 0.0, 0.1118], ["Ga", 0.1667, 0.3333, 0.1118], ["Ga", 0.3333, 0.6667, 0.1118], ["Ga", 0.3333, 0.1667, 0.1118], ["Ga", 0.5, 0.5, 0.1118], ["Ga", 0.6667, 0.8333, 0.1118], ["Ga", 0.5, 0.0, 0.1118], ["Ga", 0.6667, 0.3333, 0.1118], ["Ga", 0.8333, 0.6667, 0.1118], ["Ga", 0.8333, 0.1667, 0.1118], ["N", 0.1667, 0.6667, 0.1256], ["N", 0.3333, 1.0, 0.1256], ["N", 0.1667, 0.1667, 0.1256], ["N", 0.3333, 0.5, 0.1256], ["N", 0.5, 0.8333, 0.1256], ["N", 0.5, 0.3333, 0.1256], ["N", 0.6667, 0.6667, 0.1256], ["N", 0.8333, 1.0, 0.1256], ["N", 0.6667, 0.1667, 0.1256], ["N", 0.8333, 0.5, 0.1256], ["N", 0.0, 0.8333, 0.1256], ["N", 1.0, 0.3333, 0.1256], ["Ga", 0.1667, 0.6667, 0.1678], ["Ga", 0.3333, 1.0, 0.1678], ["Ga", 0.1667, 0.1667, 0.1678], ["Ga", 0.3333, 0.5, 0.1678], ["Ga", 0.5, 0.8333, 0.1678], ["Ga", 0.5, 0.3333, 0.1678], ["Ga", 0.6667, 0.6667, 0.1678], ["Ga", 0.8333, 1.0, 0.1678], ["Ga", 0.6667, 0.1667, 0.1678], ["Ga", 0.8333, 0.5, 0.1678], ["Ga", 0.0, 0.8333, 0.1678], ["Ga", 1.0, 0.3333, 0.1678], ["N", 0.0, 0.5, 0.1815], ["N", 0.1667, 0.8333, 0.1815], ["N", 0.0, 0.0, 0.1815], ["N", 0.1667, 0.3333, 0.1815], ["N", 0.3333, 0.6667, 0.1815], ["N", 0.3333, 0.1667, 0.1815], ["N", 0.5, 0.5, 0.1815], ["N", 0.6667, 0.8333, 0.1815], ["N", 0.5, 0.0, 0.1815], ["N", 0.6667, 0.3333, 0.1815], ["N", 0.8333, 0.6667, 0.1815], ["N", 0.8333, 0.1667, 0.1815], ["Ga", 0.0, 0.5, 0.2237], ["Ga", 0.1667, 0.8333, 0.2237], ["Ga", 0.0, 0.0, 0.2237], ["Ga", 0.1667, 0.3333, 0.2237], ["Ga", 0.3333, 0.6667, 0.2237], ["Ga", 0.3333, 0.1667, 0.2237], ["Ga", 0.5, 0.5, 0.2237], ["Ga", 0.6667, 0.8333, 0.2237], ["Ga", 0.5, 0.0, 0.2237], ["Ga", 0.6667, 0.3333, 0.2237], ["Ga", 0.8333, 0.6667, 0.2237], ["Ga", 0.8333, 0.1667, 0.2237], ["N", 0.1667, 0.6667, 0.2375], ["N", 0.3333, 1.0, 0.2375], ["N", 0.1667, 0.1667, 0.2375], ["N", 0.3333, 0.5, 0.2375], ["N", 0.5, 0.8333, 0.2375], ["N", 0.5, 0.3333, 0.2375], ["N", 0.6667, 0.6667, 0.2375], ["N", 0.8333, 1.0, 0.2375], ["N", 0.6667, 0.1667, 0.2375], ["N", 0.8333, 0.5, 0.2375], ["N", 0.0, 0.8333, 0.2375], ["N", 1.0, 0.3333, 0.2375], ["H", 0.3333, 1.0, 0.2594], ["H", 0.1667, 0.1667, 0.2594], ["H", 0.3333, 0.5, 0.2594], ["H", 0.5, 0.8333, 0.2594], ["H", 0.6667, 0.6667, 0.2594], ["H", 0.6667, 0.1667, 0.2594], ["H", 0.8333, 0.5, 0.2594], ["H", 0.0, 0.8333, 0.2594], ["H", 1.0, 0.3333, 0.2594], ["O", 0.121, 0.8274, 0.9613], ["Ti", 0.6759, 0.8276, 0.7285], ["O", 0.7952, 0.9531, 0.7555], ["O", 0.4336, 0.1674, 0.7536], ["O", 0.5032, 0.5045, 0.9589], ["Ti", 0.8207, 0.9856, 0.9416], ["O", 0.2498, 0.9612, 0.9092], ["Ti", 0.5563, 0.1798, 0.9353], ["O", 0.8003, 0.2888, 0.871], ["O", 0.6654, 0.8755, 0.9142], ["Ti", 0.1724, 0.1664, 0.6674], ["O", 0.1128, 0.8428, 0.8506], ["O", 0.9819, 0.9832, 0.959], ["O", 0.3909, 0.9737, 0.6998], ["Ti", 0.8081, 0.6284, 0.7163], ["Ti", 0.6538, 0.346, 0.6817], ["Ti", 0.0747, 0.2318, 0.8969], ["O", 0.9131, 0.0903, 0.9071], ["O", 0.9401, 0.9965, 0.8042], ["Ti", 0.3454, 0.0892, 0.721], ["O", 0.2527, 0.8607, 0.7962], ["O", 0.2531, 0.3113, 0.6956], ["O", 0.1915, 0.039, 0.6917], ["Ti", 0.6446, 0.4958, 0.9332], ["O", 0.5401, 0.4297, 0.7966], ["O", 0.611, 0.8926, 0.6963], ["Sc", 0.2006, 0.5605, 0.9289], ["Ti", 0.9849, 0.2888, 0.6619], ["Ti", 0.3174, 0.3046, 0.9355], ["O", 0.563, 0.1362, 0.8356], ["Ti", 0.1769, 0.8606, 0.683], ["O", 0.2962, 0.1392, 0.9597], ["O", 0.1971, 0.7013, 0.6935], ["O", 0.8264, 0.1551, 0.8106], ["Sc", 0.4111, 0.8079, 0.7816], ["O", 0.5074, 0.5294, 0.6432], ["O", 0.2264, 0.1071, 0.8179], ["O", 0.4491, 0.5996, 0.6971], ["O", 0.0498, 0.4226, 0.6945], ["O", 0.1806, 0.8469, 0.6454], ["O", 0.7609, 0.7161, 0.7465], ["O", 0.9949, 0.168, 0.6882], ["O", 0.6987, 0.821, 0.6434], ["O", 0.969, 0.6352, 0.7398], ["O", 0.7704, 0.7777, 0.6967], ["O", 0.6413, 0.5131, 0.6937], ["Ti", 0.1842, 0.4883, 0.7796], ["Ti", 0.1211, 0.816, 0.8899], ["Sc", 0.5254, 0.6966, 0.9374], ["O", 0.3553, 0.3997, 0.8415], ["O", 0.8155, 0.6362, 0.9607], ["O", 0.2202, 0.4663, 0.7411], ["Ti", 0.1451, 0.9152, 0.8149], ["O", 0.5215, 0.0032, 0.6444], ["Sc", 0.3231, 0.6527, 0.7199], ["O", 0.7162, 0.4595, 0.7414], ["O", 0.2122, 0.3468, 0.9599], ["O", 0.9389, 0.2832, 0.7463], ["O", 0.8428, 0.6807, 0.6411], ["O", 0.0036, 0.9923, 0.6453], ["O", 0.6395, 0.3395, 0.9613], ["O", 0.5012, 0.0403, 0.9602], ["Ti", 0.2034, 0.2534, 0.8275], ["Ti", 0.3459, 0.5323, 0.8736], ["O", 0.0003, 0.8071, 0.7874], ["O", 0.2008, 0.5185, 0.8605], ["Ti", 0.561, 0.3554, 0.765], ["O", 0.3443, 0.6602, 0.9605], ["O", 0.1643, 0.145, 0.9165], ["O", 0.6742, 0.1946, 0.6931], ["O", 0.3553, 0.611, 0.7974], ["Sc", 0.9436, 0.144, 0.7751], ["O", 0.654, 0.3408, 0.6442], ["Ti", 0.9693, 0.6562, 0.9401], ["O", 0.38, 0.6553, 0.9056], ["Ti", 0.6621, 0.1503, 0.8028], ["O", 0.9919, 0.8176, 0.9143], ["O", 0.5174, 0.1009, 0.8976], ["O", 0.0645, 0.1892, 0.8565], ["Ti", 0.8338, 0.8301, 0.7815], ["O", 0.2781, 0.3871, 0.9038], ["O", 0.8203, 0.5096, 0.9156], ["Sc", 0.5053, 0.5706, 0.8151], ["O", 0.5067, 0.7583, 0.7459], ["O", 0.0062, 0.4826, 0.6441], ["O", 0.8273, 0.1185, 0.9627], ["O", 0.4562, 0.4203, 0.742], ["O", 0.4922, 0.3218, 0.9205], ["Ti", 0.0202, 0.5578, 0.6801], ["O", 0.3012, 0.1871, 0.6425], ["Ti", 0.8615, 0.8221, 0.6614], ["Ti", 0.0853, 0.2834, 0.7221], ["O", 0.1915, 0.9158, 0.7372], ["O", 0.2535, 0.7128, 0.754], ["O", 0.6839, 0.8287, 0.9643], ["O", 0.4635, 0.2569, 0.6974], ["O", 0.1055, 0.6614, 0.9089], ["O", 0.9841, 0.7493, 0.6884], ["O", 0.0227, 0.5399, 0.959], ["O", 0.8235, 0.8608, 0.8623], ["Ti", 0.1438, 0.9839, 0.9379], ["O", 0.8427, 0.4791, 0.6941], ["O", 0.5663, 0.9959, 0.783], ["O", 0.0406, 0.5158, 0.7836], ["O", 0.8317, 0.1808, 0.6423], ["O", 0.1353, 0.3136, 0.7972], ["O", 0.0879, 0.1628, 0.7454], ["Ti", 0.5226, 0.6781, 0.6609], ["O", 0.6886, 0.7414, 0.803], ["O", 0.6727, 0.9766, 0.8604], ["O", 0.7435, 0.2342, 0.927], ["O", 0.7026, 0.3033, 0.7807], ["O", 0.0349, 0.3716, 0.9113], ["O", 0.3878, 0.6924, 0.6436], ["Sc", 0.867, 0.0369, 0.8409], ["Ti", 0.8655, 0.3686, 0.9057], ["Ti", 0.563, 0.0176, 0.6814], ["O", 0.5217, 0.6666, 0.8545], ["Ti", 0.6617, 0.8102, 0.8772], ["O", 0.1316, 0.299, 0.6416], ["Ti", 0.6328, 0.1212, 0.8694], ["Ti", 0.1191, 0.7698, 0.7603], ["O", 0.6264, 0.6171, 0.9107], ["Ti", 0.4471, 0.4239, 0.7052], ["Sc", 0.8755, 0.4253, 0.7557]]}, "definitions": "The barrier for holes is the channel's valence edge less the insulator's, and that for electrons is the insulator's conduction edge less the channel's. By our own rule, the glass's valence edge passes over one filled level for every 20 anions, which in oxides usually puts it 0.2 to 0.7 eV under the highest, and with nitrogen can put it further. Its conduction edge passes over up to as many empty levels that are spread over fewer than ten atoms.", "run_times": ["r²SCAN and HSE06 on the channel's crystal (4 atoms): 11 s on 16 vCPUs (Intel Xeon).", "melt, quench and vibrations of the glass with PET-MAD, 6 runs (116 atoms): 2,890 to 3,212 s each on 4 vCPUs (AMD EPYC).", "r²SCAN relaxation of the glass in the DFT code, 6 runs (116 atoms): 188 to 432 s each on 16 vCPUs (AMD EPYC, Intel Xeon).", "levels of the glass in the DFT code, once with HSE06 and twice with dielectric-dependent PBE0, 6 runs (116 atoms): 326 to 582 s each on 16 vCPUs (AMD EPYC, Intel Xeon).", "melt and quench of the insulator on the channel with PET-MAD, 10 runs (293 atoms): 1,349 to 1,757 s each on 16 vCPUs (AMD EPYC, Intel Xeon).", "r²SCAN relaxation of the stack in the DFT code, 10 runs (383 atoms): 433 to 1,318 s each on 16 vCPUs (Intel Xeon)."]}